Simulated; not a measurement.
{"formula": "Y2Ru2Sn2C", "space_group": "C2/m", "property": "relaxed structure and formation energy", "method": {"name": "r²SCAN", "program": "dft", "known_error": "On alloys and other crystals with few anions or none in our tests, it missed measured formation enthalpies by 0.05 eV per atom and volumes by 1.5% on average. Its competing phases and elements may have used any of our builds. Put on one zero, their energies agreed within 0.13 meV per atom in nine of ten, but about one magnetic run in fifty ended in another state."}, "notes": ["A learned potential took the relaxation's first steps, and DFT finished it. No distortion of lower symmetry was looked for, except any that an order of spins or orbitals brings, so the crystal may be unstable against one.", "The values with spin–orbit coupling rest on a further run, with no atom moved. All the others leave it out.", "The hull is built from a list of measured and predicted phases of these elements, in the same method. Most of those were relaxed by a learned potential and then loosely by DFT, which in a few left the potential's cell as it was.", "In our tests the cohesive energies of 22 transition metals missed by 0.4 eV per atom on average, and a compound carries its elements' errors in proportion.", "The states at the Fermi level are averaged over about 0.1 eV.", "Our list of phases has no other structure of this formula, so none was compared.", "r²SCAN puts grey tin, the reference for Sn, about 0.1 eV per atom too far below white tin, the metal (against the real difference in Mehl et al., arXiv:2010.07168). So a metal's formation energy can be about 0.1 eV too high for each Sn atom, as our fit to measured intermetallics also finds, with a wide scatter. That changes its energy above the hull only where elemental Sn is a competing phase."], "values": {"formation_energy_eV_per_atom": -0.569, "energy_above_hull_meV_per_atom": 0, "cohesive_energy_eV_per_atom": 5.56, "band_gap_eV": 0.0, "states_at_fermi_level_per_eV_per_atom": 0.52, "unenhanced_sommerfeld_coefficient_mJ_per_K2_per_mol_of_atoms": 1.22, "density_g_per_cm3": 7.46, "volume_Å3_per_atom": 20.01, "magnetic_order": "none", "formation_energy_with_spin_orbit_eV_per_atom": -0.569, "band_gap_with_spin_orbit_eV": 0.0, "states_at_fermi_level_with_spin_orbit_per_eV_per_atom": 0.52, "dimensions_of_bonding": 3, "is_polar": false, "nearest_neighbours_Å": {"Ru–C": 1.85, "Ru–Sn": 2.62, "Y–C": 2.7}, "neighbours": {"Y": "2 C at 2.70 Å (102° apart), 5 Ru (2 at 3.14, 2 at 3.40 and 1 at 3.48 Å), 5 Sn (1 at 3.15, 2 at 3.26 and 2 at 3.33 Å) and 1 Y at 3.38 Å [1 more Sn at 3.89 Å]", "Ru": "1 C at 1.85 Å, 3 Sn (2 at 2.62 and 1 at 2.66 Å), 2 Ru at 3.11 Å and 5 Y (2 at 3.14, 2 at 3.40 and 1 at 3.48 Å)", "Sn": "3 Ru (2 at 2.62 and 1 at 2.66 Å), 1 Sn at 3.00 Å and 5 Y (1 at 3.15, 2 at 3.26 and 2 at 3.33 Å) [1 more Y at 3.89 Å]", "C": "2 Ru at 1.85 Å (180° apart) and 4 Y at 2.70 Å [CRu₂Y₄ octahedron, uneven bonds, angles 78 to 102°]"}, "lowest_mixture_of_other_formulas": [{"formula": "YRuSn", "space_group": "P4/nmm", "share_of_atoms": 0.857, "formation_energy_eV_per_atom": -0.623, "structure_is_from": "Alexandria"}, {"formula": "C", "share_of_atoms": 0.143}], "energy_above_that_mixture_meV_per_atom": -35}, "structure": {"cell": {"a": 11.413, "b": 4.203, "c": 7.266, "beta": 126.53}, "sites": [["Y", "4i", 0.4523, 0, 0.7305], ["Ru", "4i", 0.1858, 0, 0.0756], ["Sn", "4i", 0.1607, 0, 0.6871], ["C", "2a", 0, 0, 0]], "relaxed_in": "r²SCAN", "before_relaxation": {"source": "a calculated one from the Alexandria database", "space_group": "C2/m", "cell": {"a": 11.45, "b": 4.208, "c": 7.275, "beta": 125.85}, "sites": [["Y", "4i", 0.4545, 0, 0.7328], ["Ru", "4i", 0.1861, 0, 0.075], ["Sn", "4i", 0.1607, 0, 0.683], ["C", "2a", 0, 0, 0]]}}, "notes_on_the_results": {"notes": ["The formation energy is relative to hcp Y (ferromagnetic in r²SCAN, unlike the real metal; the moments lower that metal by about 40 meV per Y atom), hcp Ru, grey Sn and graphite.", "The relaxed crystal is itself among the listed phases, one from Alexandria.", "No lower state came from starting with parallel or opposed spins."]}, "run_times": {"relaxation_and_ground_state": ["The learned potential PET-MAD, first guess at the structure, which DFT may not use (7 atoms): 11 s on 4 vCPUs (Intel Xeon).", "r²SCAN single point, 8 runs (7 atoms): from 11 s (240 k-points, light settings) to 21 s (240 k-points, spin-polarised, light settings) on 4 vCPUs (AMD EPYC), summing to 2.0 min.", "r²SCAN single point, 5 runs: from 8 s (7 atoms, 672 k-points) to 15 s (14 atoms, 120 k-points, spin-polarised, light settings) on 16 vCPUs (AMD EPYC), summing to 54 s.", "r²SCAN relaxation (7 atoms, 288 k-points, 6 steps): 10 s on 16 vCPUs (AMD EPYC).", "r²SCAN single point with band energies (7 atoms, 360 k-points, bands at 418 k-points): 13 s on 16 vCPUs (AMD EPYC).", "r²SCAN single point with density of states (7 atoms, 144 k-points, 1,152-point k-mesh for the density of states): 8 s on 16 vCPUs (AMD EPYC).", "r²SCAN+SOC single point with density of states (7 atoms, 144 k-points, 1,152-point k-mesh for the density of states): 26 s on 16 vCPUs (AMD EPYC).", "Together these used 39 vCPU-minutes."]}}